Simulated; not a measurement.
{"formula": "Ba3SiO5", "space_group": "I4/mcm", "property": "thermal expansion", "method": {"name": "the quasi-harmonic approximation to first order (Grüneisen's relation), by finite displacements in r²SCAN", "program": "The DFT code for the forces and stresses, with our own scripts for the phonons and their sums", "known_error": "In our test of r²SCAN on 31 insulators without moments, mostly simple and all bonded in three dimensions, the mean coefficient near 300 K was typically 9% from the measured one, and nine in ten were within 20%, while the seven whose axes were compared, all uniaxial, were typically 1 × 10⁻⁶/K off along an axis and 4 at worst, which a crystal that expands more may exceed."}, "notes": ["The phonons are frozen waves at one special wavevector, in a supercell of 36 atoms, with the crystal pulled and pushed by up to 0.8%.", "The modes and the stiffness are kept as at 0 K, so above 300 K a real crystal's coefficient usually rises further than these do.", "The listed modes are at the volume of 0 K, and their Grüneisen parameters are for pressure from all sides. A single mode's is less sure than a group's, above all at a low frequency.", "Left out are defects, melting and other changes of phase, and any anharmonicity beyond the modes' shift with strain.", "A mean coefficient is over the directions, and at one temperature unless a range is named. The bulk moduli are Reuss's bound. Those at 0 and 300 K are the static lattice's at those temperatures' volumes, so they have only the softening that comes from swelling. The modes are grouped by frequency, and their Grüneisen parameters are weighted by heat capacity. Those, the thermal pressures and any compliances are at the volume of 0 K with zero-point motion, and the mean coefficient is the thermal pressure over three times the modulus there.", "Wavevectors q are in the reciprocal axes of the conventional cell.", "The remaining notes are on the crystal's structure and ground state.", "The gap in r²SCAN is typically 20 to 30% too narrow, by our tests."], "caution": "Some of these results are doubtful; see the notes after them.", "values": {"mean_linear_expansion_at_300_K_1e-6_per_K": 18.3, "expansion_by_axis_at_300_K_1e-6_per_K": {"a": 27, "b": 27, "c": 0.0}, "thermal_pressure_by_axis_at_300_K_MPa_per_K": {"a": 4.6, "b": 4.6, "c": 3.7}, "compliances_at_0_K_per_TPa": {"S11 + S12": 9.65, "S13": -4.67, "S33": 11.8}, "mean_linear_expansion_by_temperature_1e-6_per_K": {"100 K": 14.1, "200 K": 17.3, "300 K": 18.3, "400 K": 18.8, "500 K": 19.1, "700 K": null, "1000 K": null, "1300 K": null}, "mean_linear_expansion_from_300_to_1000_K_1e-6_per_K": null, "fully_quasi_harmonic_expansion_at_300_K_1e-6_per_K": null, "mean_gruneisen_parameter_at_300_K": 2.23, "mean_frequency_by_third_of_the_modes_cm-1": {"lowest": 86, "middle": 200, "highest": 631}, "gruneisen_parameter_by_third_of_the_modes": {"lowest": 3.2, "middle": 2.1, "highest": 0.5}, "part_of_mean_expansion_by_third_of_the_modes_1e-6_per_K": {"lowest": 10.9, "middle": 6.6, "highest": 0.9}, "thermal_pressure_at_300_K_MPa_per_K": 4.4, "zero_point_swelling_percent_of_volume": 0.68, "volume_at_300_K_Å3_per_atom": 17.01, "density_at_300_K_g_per_cm3": 5.64, "static_bulk_modulus_GPa": 83, "bulk_modulus_at_0_K_GPa": 81, "bulk_modulus_at_300_K_GPa": 77, "heat_capacity_at_constant_pressure_at_300_K_J_per_K_mol_atoms": 20.8, "specific_heat_at_300_K_J_per_g_K": 0.361, "calculated_wavevectors": [{"at": "q = (1/2, 0, 1/2)", "modes_as_cm-1_and_gruneisen_parameter": [[46, 4.3], [46, 4.3], [58, 4.1], [58, 4.1], [73, 2.8], [73, 2.8], [78, 3.4], [78, 3.4], [88, 3.4], [88, 3.4], [96, 2.5], [96, 2.5], [103, 3.8], [103, 3.8], [106, 2.4], [106, 2.4], [125, 2.6], [125, 2.6], [131, 3.7], [131, 3.7], [140, 3.2], [140, 3.2], [144, 2.7], [144, 2.7], [162, 1.4], [162, 1.4], [171, 1.89], [171, 1.89], [202, 2.08], [202, 2.08], [227, 0.99], [227, 0.99], [300, 1.55], [300, 1.55], [326, 1.18], [326, 1.18], [337, 0.87], [337, 0.87], [370, 0.57], [370, 0.57], [484, 0.3], [484, 0.3], [496, 0.38], [496, 0.38], [505, 0.29], [505, 0.29], [820, 0.46], [820, 0.46], [869, 0.52], [869, 0.52], [888, 0.49], [888, 0.49], [912, 0.47], [912, 0.47]]}]}, "measured": ["Measured: volume 16.62 Å³/atom (diffraction)."], "structure": {"cell": {"a": 7.299, "c": 11.273}, "sites": [["Ba", "4a", 0, 0, 0.25], ["Ba", "8h", 0.1824, 0.6824, 0], ["Si", "4b", 0, 0.5, 0.25], ["O", "4c", 0, 0, 0], ["O", "16l", 0.1272, 0.6272, 0.3373]], "relaxed_in": "r²SCAN", "starting_structure": "a measured one from the Crystallography Open Database"}, "ground_state": {"method": "r²SCAN", "program": "dft", "energy_above_hull_meV_per_atom": 0, "magnetic_order": "none"}, "notes_on_the_results": {"notes": ["As a check, another set that samples the zone more coarsely (one special wavevector, in a supercell of 36 atoms) gives a mean coefficient of 19.1 × 10⁻⁶/K and a mean Grüneisen parameter of 2.33. Along an axis the two sets' coefficients differ by up to 1.2 × 10⁻⁶/K. Both sets were chosen by the learned potential PET-MAD, which gives 17.0 × 10⁻⁶/K for the mean coefficient, on a structure that the potential relaxed and DFT didn't.", "By 700 K its length along an axis has changed by over 1.7%, beyond which this first-order theory isn't trusted. At face value, and if the crystal stays solid, its mean coefficients in 10⁻⁶/K are 19.4 at 700 K, 19.5 at 1000 K, 19.6 at 1300 K and an average of 19.2 from 300 to 1000 K, none of which is counted as a result.", "The full quasi-harmonic approximation, which lets the crystal soften as it swells, gives 21.4 × 10⁻⁶/K, which differs by over 15%, and so isn't counted as a result. In our test on alkali halides it was 30 to 60% above measurement in PBEsol, and 10 to 25% in r²SCAN, while the first-order value was within 10% in both. Here the full approximation takes each frequency as a straight line in the strain. In our test on seven cubic crystals, a fifth to a third of its rise over the first-order value came from that simplification.", "In the coarser set of wavevectors, the Grüneisen parameters of the groups of modes differ by up to 0.23, and their mean frequencies by up to 2%.", "No mode at these wavevectors has a negative Grüneisen parameter.", "In DFT the crystal has no imaginary mode at the wavevectors that were calculated for these numbers, near the volume that zero-point motion gives it. It is stable throughout the zone in the learned potential PET-MAD, on a structure that the potential relaxed and DFT didn't. But in the learned potential PET-OMat, which relaxes the structure in place of DFT, the crystal has an imaginary mode of 43i cm⁻¹ at rest or under a slight strain. None of the distortions that DFT tried, frozen in with nothing relaxed, lowers its energy noticeably. If it has a very soft mode after all, so few wavevectors miss what that adds.", "A separate calculation of its harmonic spectrum, by frozen waves, found no imaginary mode at its own wavevectors."]}, "run_times": {"this_property": ["The learned potential PET-OMAD, relaxation, and quasi-harmonic phonons in supercells (18-atom unit cell): 1.7 min on 4 vCPUs (Intel Xeon).", "The learned potential PET-MAD, relaxation, and quasi-harmonic phonons in supercells (18-atom unit cell): 4.0 min on 4 vCPUs (AMD EPYC).", "The learned potential PET-OMat, relaxation, and quasi-harmonic phonons in supercells (18-atom unit cell): 3.2 min on 4 vCPUs (AMD EPYC).", "The learned potential PET-MAD, search for soft phonons and shears in small supercells, with nothing relaxed (18-atom unit cell, 4 irreducible q-points): 34 s on 4 vCPUs (AMD EPYC).", "The learned potential PET-OMat, search for soft phonons and shears in small supercells, with nothing relaxed (18-atom unit cell, 4 irreducible q-points): 27 s on 4 vCPUs (AMD EPYC).", "r²SCAN single point, 20 runs (18 atoms): from 11 s (75 k-points) to 25 s (5×5×5 k-mesh) on 4 vCPUs (AMD EPYC), summing to 5.1 min.", "r²SCAN single point, 97 runs: from 10 s (18 atoms, 5×5×5 k-mesh) to 30 s (36 atoms, 18 k-points) on 16 vCPUs, summing to 27 min.", "Together these used 8.3 vCPU-hours."]}}